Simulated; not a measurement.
{"formula": "TiSe2", "space_group": "P6_3/mmc", "property": "band gap", "method": {"name": "HSE06, without phonons or spin–orbit coupling", "program": "dft", "known_error": "In our tests HSE06 closed several narrow gaps, of up to 0.3 eV, and an optical one of 0.75 eV. A zero can also be false where the real crystal has a lower symmetry."}, "notes": ["The calculation keeps the crystal's symmetry, so it could miss a gap that needs orbitals or charges to order, or atoms to pair."], "caution": "The crystal's structure or ground state is in some doubt; see the notes after the results.", "structure": {"cell": {"a": 3.513, "c": 24.598}, "sites": [["Ti", "2a", 0, 0, 0], ["Ti", "2b", 0, 0, 0.25], ["Se", "4f", "1/3", "2/3", 0.0623], ["Se", "4f", "1/3", "2/3", 0.6854]], "relaxed_in": "r²SCAN+rVV10", "starting_structure": "a calculated one from the Alexandria database"}, "values": {"band_gap_eV": 0.0}, "measured": ["Measured on TiSe2 (1T, normal (undistorted) phase, P-3m1): band gap 0.08 eV (single crystal, ARPES).", "Measured on TiSe2 (1T, normal state (1x1x1), P-3m1): band gap 0.08 eV (300 K, ARPES)."], "ground_state": {"method": "r²SCAN+rVV10", "program": "dft", "energy_above_hull_meV_per_atom": 66, "band_gap_eV": 0.0, "magnetic_order": "none"}, "notes_on_the_results": {"notes": ["The valence and conduction bands overlap, by at least 0.09 eV.", "The remaining notes are on the crystal's structure and ground state.", "The crystal lies 66 meV per atom above another structure of this formula, in space group P-3m1."]}, "run_times": {"this_property": ["HSE06 single point, 2 runs (12 atoms, 128 k-points): 36 to 50 s each on 16 vCPUs (Intel Xeon)."]}}